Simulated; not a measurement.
{"material": "amorphous Sn₅₇Ga₂₃Ge₂₀ oxide", "family": "amorphous oxide semiconductors", "design": {"base": "Sn", "second": "Ga", "second_percent": 23, "third": "Ge", "third_percent": 20, "fourth": null, "fourth_percent": 0}, "nominal_atomic_percent": {"Ga": 7.97, "Ge": 6.93, "O": 65.34, "Sn": 19.76}, "method": "The learned potential PET-MAD-S 1.6 cooled 6 melts of about 101 atoms (starting temperature 3200 to 3500 K) at 70 to 76 K/ps, with its pressure corrected to DFT's, to 45% of their starting temperature, and then to 300 K in a few ps. r²SCAN+rVV10 then relaxed each glass's atoms and volume at 0 K. Springs kept the hot anions from pairing. So fast a quench leaves more disorder than a real glass has, and the composition may really crystallise or unmix. VASP then calculated the cells in r²SCAN+rVV10 at one k-point, without spin. A cell counts as relaxed if no force is over 0.15 eV/Å. A learned potential proposes how the ions follow a strain or a field, and directions in which it slides are pinned. That can leave one cell's modulus a fifth too high. The moduli are Voigt's averages, an upper bound. Neighbours are counted within 1.32 times the cation's usual distance to its three nearest anions, and their means are over the cations. The mean bond length averages each kind of bond's median. The formation energy is from the elements' crystals and molecules, whose runs had their own cutoff and k-meshes, with no correction. The electrons' responses are plain r²SCAN's. ε∞ is from our DFT code, by perturbation theory on a 3×3×3 mesh, with the cells as VASP had relaxed them. The ions' part of κ is VASP's, with Born charges from a finite field at one k-point. The spectrum is VASP's, of independent electrons on a 3×3×3 mesh, with the empty bands raised by HSE06's shift. Tauc's line is fitted where α is 30,000 to 200,000 per cm, and no gap is given where it ends well below the cells' lowest transitions. The index is at 633 nm, from our DFT code's ε∞, with that spectrum's dispersion.", "check_against_measurements": {"summary": "Against measurements on dense films and bulk glasses of oxides and oxynitrides, this method's mean error, and its root-mean-square error in a change, were: density 1% low and 5% (45 cases); Young's modulus 18% low and 21% (29 cases); index 1% high and 3% (34 cases); dielectric constant κ 3% low and 37% (76 cases); Tauc gap 13% low and 23% (31 cases, and 1 with no value). Over amorphous materials of all sorts, they were 1% high and 2% for 50 bond lengths, and 1% high and 13% for 53 coordination numbers. No formation energy or thermal conductivity was compared. Those cases had ε∞ from VASP's finite field at one k-point, so the index and κ with our DFT code's ε∞ haven't been compared with measurements.", "properties": {"density": {"bar": "met", "least_change_taken_as_resolved": "12%"}, "Young's modulus": {"bar": "missed, with an error in a change of 21% (23% among films), against a bar of 11% and 64% for predicting no change", "least_change_taken_as_resolved": "26%"}, "refractive index": {"bar": "missed, with an error in a change of 4.1% among films, against a bar of 3.5% and 19% for predicting no change", "least_change_taken_as_resolved": "7%"}, "dielectric constant κ": {"bar": "missed, with an error in a change of 37% (45% among films), against a bar of 15% and 90% for predicting no change", "least_change_taken_as_resolved": "57%"}, "mean bond length": {"bar": "missed, with an error in a change of 2.7% among films, against a bar of 2% and 22% for predicting no change", "least_change_taken_as_resolved": "4%"}, "mean coordination number": {"bar": "missed, with an error in a change of 13% (15% among films), against a bar of 10% and 69% for predicting no change", "least_change_taken_as_resolved": "17%"}}}, "density_g_per_cm3": {"mean": 5.823, "standard_error": 0.074, "cells": 6}, "youngs_modulus_gpa": {"mean": 109.392, "standard_error": 3.2, "cells": 6}, "refractive_index": {"mean": 2.029, "standard_error": 0.016, "cells": 4}, "static_dielectric_constant": {"mean": 13.967, "standard_error": 0.842, "cells": 4}, "tauc_gap_ev": {"mean": 2.62, "standard_error": 0.061, "cells": 4}, "mean_coordination": {"mean": 5.367, "standard_error": 0.036, "cells": 6}, "mean_bond_length_angstrom": {"mean": 1.988, "standard_error": 0.002, "cells": 6}, "formation_energy_ev_per_atom": {"mean": -1.772, "standard_error": 0.004, "cells": 6}, "reuss_lower_bound_on_youngs_modulus_gpa": 99.08, "neighbours": {"Ga": {"O": {"number": 4.896, "median_distance_angstrom": 1.917}}, "Ge": {"O": {"number": 4.548, "median_distance_angstrom": 1.796}}, "O": {"Ga": {"number": 0.593, "median_distance_angstrom": 1.917}, "Ge": {"number": 0.482, "median_distance_angstrom": 1.796}, "Sn": {"number": 1.77, "median_distance_angstrom": 2.064}}, "Sn": {"O": {"number": 5.842, "median_distance_angstrom": 2.064}}}, "spectrum": {"note": "Near and below the gap it includes the defect states that so fast a quench leaves.", "photon_energy_ev": [1.6, 2.1, 2.6, 3.1, 3.6, 4.1, 4.6, 5.1, 5.6], "epsilon_2": [0.0, 0.0, 0.017, 0.114, 0.371, 0.662, 0.938, 1.218, 1.448]}, "notes_on_the_results": {"remarks": ["HSE06's highest filled and lowest empty levels at Γ, which may be a defect's, lie 2.67, 2.51, 2.61, 2.33 eV apart in the cells. It puts the six levels on each side of the gap 1.15 eV further apart, on average, than r²SCAN does.", "Tauc's line is fitted to the cells' mean r²SCAN spectrum of independent electrons, raised by that much, where α is 30,000 to 200,000 cm⁻¹. α first reaches 10,000 cm⁻¹ at 3.15 eV and 100,000 cm⁻¹ at 4.60 eV.", "The cells' own indices are 2.006, 2.061, 1.998, 2.050, and those cells' mean density is 5.890 g/cm³."]}, "run_times": ["r²SCAN response to a field in our DFT code, 4 runs (101 atoms): 28 to 34 s each on one H100."]}